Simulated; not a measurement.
{"formula": "LaIrPdGe2", "space_group": "P4/nmm", "property": "orbital make-up of the electronic states", "method": {"name": "r²SCAN, with Löwdin's projections of the states", "program": "our DFT code", "known_error": "In our tests on 61 crystals, our DFT code and VASP agreed within 0.05 eV on a centre and 1 point on a share nine times in ten, but another choice of orbitals often changes a share by 10 to 60% of itself, and typically moves a centre by 0.1 eV, or by 0.3 for an early metal's d and 0.7 for a metal's p."}, "notes": ["Our DFT code projects the states on free atoms' orbitals, made orthogonal by Löwdin's method, and our own script averages over energy, so counts and shares are approximate.", "A shell's centre is the mean energy of the middle 80% of its filled states, over all its element's atoms, and its marks are the means around their 10% and 90% points. Its count includes its share of the bonds, so a formally empty shell has one too.", "Energies are from the Fermi level, and states are counted down to −12 eV, or −17 for La 5d, Ge 4s and Ge 4p. A shell may have gaps between its marks, so its centre is a mean and needn't be a level. Weight in a distant band can pull a mark far out, and the centre too.", "Densities of states are of both spins, and are converged to about 5%, except beside narrow peaks and in dips. Those at the Fermi level are averaged over about 0.1 eV, so beside a steep edge they take in its tail.", "The rest of the states lies in shells that aren't named, such as most elements' outer s, or in no orbital, as between the atoms. Most metals' empty p shells aren't projected on, so their neighbours' counts and shares take in part of that weight.", "The d shell of La is wide enough to take in part of the neighbours' states, so its weight in the filled states and at the Fermi level can be too high.", "The f shell of La is empty in the free atom, so its count is mixed in from other states, and its weight in the filled states and at the Fermi level depends much on the projection.", "These states are calculated without spin–orbit coupling, which would split Ir 5d."], "values": {"filled_shells": {"La 5d": {"electrons_per_atom": 2.1, "centre_eV": -2.82, "lower_mark_eV": -8.0, "upper_mark_eV": -0.4}, "La 4f": {"electrons_per_atom": 0.2, "centre_eV": -2.12, "lower_mark_eV": -5.3, "upper_mark_eV": -0.3}, "Ir 5d": {"electrons_per_atom": 8.0, "centre_eV": -3.16, "lower_mark_eV": -5.5, "upper_mark_eV": -1.5}, "Pd 4d": {"electrons_per_atom": 9.2, "centre_eV": -3.84, "lower_mark_eV": -5.4, "upper_mark_eV": -2.2}, "Ge 4s": {"electrons_per_atom": 1.4, "centre_eV": -9.09, "lower_mark_eV": -10.8, "upper_mark_eV": -2.9}, "Ge 4p": {"electrons_per_atom": 2.7, "centre_eV": -3.63, "lower_mark_eV": -6.3, "upper_mark_eV": -0.8}}, "states_at_the_fermi_level_per_eV_per_atom": 0.38, "mean_states_per_eV_per_atom_in_ranges_from_the_fermi_level": {"−1.5 to 0 eV": 0.48, "−0.3 to 0 eV": 0.35, "0 to 0.3 eV": 0.43, "0 to 1.5 eV": 0.47}, "shares_at_the_fermi_level_percent": {"La 5d": 32, "Ge 4p": 29, "Ir 5d": 14, "Pd 4d": 10, "Ge 4s": 5, "La 4f": 4, "the rest": 6}, "states_at_the_fermi_level_per_eV_per_atom_of_its_element": {"La 5d": 0.61, "La 4f": 0.07, "Ir 5d": 0.27, "Pd 4d": 0.18, "Ge 4s": 0.043, "Ge 4p": 0.27}}, "structure": {"origin_choice": 2, "cell": {"a": 4.267, "c": 10.424}, "sites": [["La", "2c", 0.25, 0.25, 0.252], ["Ir", "2a", 0.75, 0.25, 0], ["Pd", "2c", 0.25, 0.25, 0.6328], ["Ge", "2b", 0.75, 0.25, 0.5], ["Ge", "2c", 0.25, 0.25, 0.8747]], "relaxed_in": "r²SCAN", "starting_structure": "a guess, made by putting other elements into a known structure and scaling its cell"}, "ground_state": {"method": "r²SCAN", "program": "our DFT code", "energy_above_hull_meV_per_atom": 9, "magnetic_order": "none"}, "notes_on_the_results": {"notes": ["Within 1.5 eV of the Fermi level the density of states, per eV and atom and averaged over about 0.1 eV, is highest (0.63) at the lower end of that range. Within 1.5 eV of the Fermi level it is lowest (0.32) at −0.25 eV.", "The remaining notes are on the crystal's structure and ground state.", "The crystal lies 9 meV per atom above another structure of this formula, one from OQMD in space group P4/nmm too but with its atoms arranged differently."]}, "run_times": {"this_property": ["Our DFT code, r²SCAN single point with density of states (10 atoms, 256 k-points, 1,575-point k-mesh for the density of states): 25 s on 16 vCPUs (Intel Xeon)."]}}